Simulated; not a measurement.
{"series": "Ions by the loss of NMe2 from AlClₙ(NMe2), in the gas", "what_changes": "the number of Cl ligands, n", "about": "These values are gathered from the members' own records, and the series may have further members that aren't given here. A pair of members is compared in the methods that have both. The methods disagree on it if two put it in opposite orders, each by more than any stated margin, and it's otherwise too close to tell if one is within that margin. Signs are counted likewise. A percentage is null where the mean size is within the margin. Agreement between methods doesn't show that they're right.", "quantities": [{"quantity": "the threshold at 0 K of dissociative attachment, with the electron on what is lost, in eV", "methods_and_checks": ["A threshold is the least energy that an electron has to bring for the parts at rest, with no barrier or resonance calculated, and a negative one means that the step gives out energy. Single points in PySCF, in a triple-zeta basis with diffuse functions (quadruple zeta for CCSD(T)), on ωB97X-D3(BJ) structures, with a shared spin–orbit shift and, unless the value is vertical, zero-point energy. A member may never have been made. Each ion has the lowest form that any start reached. Other isomers weren't searched for, and may lie lower. Thresholds of attachment aren't checked against measurements."], "members": [{"member": "e⁻ + Al(NMe2) → Al + NMe2⁻", "ωB97M-V": 3.34, "PBE0-D3(BJ)": 3.2, "r²SCAN-D4": 3.13, "B2GP-PLYP-D3(BJ)": 3.31, "CCSD(T)": 3.3}, {"member": "e⁻ + AlCl(NMe2) → AlCl + NMe2⁻", "ωB97M-V": 1.22, "PBE0-D3(BJ)": 1.52, "r²SCAN-D4": 1.62, "B2GP-PLYP-D3(BJ)": 1.5, "CCSD(T)": 1.42}, {"member": "e⁻ + AlCl2(NMe2) → AlCl2 + NMe2⁻", "ωB97M-V": 3.58, "PBE0-D3(BJ)": 3.38, "r²SCAN-D4": 3.28, "B2GP-PLYP-D3(BJ)": 3.55, "CCSD(T)": 3.57}], "agreement": {"margin": 0.05, "all methods": {"on_each_member's_sign": {"agree": 3, "disagree": 0}, "on_each_pair's_order": {"agree": 3, "disagree": 0}}, "PBE0-D3(BJ) against ωB97M-V": {"on_each_member's_sign": {"agree": 3, "disagree": 0}, "on_each_pair's_order": {"agree": 3, "disagree": 0}, "mean_difference": -0.0133, "mean_absolute_difference_as_percent_of_the_mean_size": 7.9, "mean_absolute_difference_in_changes_between_members_as_percent_of_their_mean_size": 21.2}, "r²SCAN-D4 against ωB97M-V": {"on_each_member's_sign": {"agree": 3, "disagree": 0}, "on_each_pair's_order": {"agree": 3, "disagree": 0}, "mean_difference": -0.0367, "mean_absolute_difference_as_percent_of_the_mean_size": 11.2, "mean_absolute_difference_in_changes_between_members_as_percent_of_their_mean_size": 29.7}, "B2GP-PLYP-D3(BJ) against ωB97M-V": {"on_each_member's_sign": {"agree": 3, "disagree": 0}, "on_each_pair's_order": {"agree": 3, "disagree": 0}, "mean_difference": 0.0733, "mean_absolute_difference_as_percent_of_the_mean_size": 4.2, "mean_absolute_difference_in_changes_between_members_as_percent_of_their_mean_size": 13.1}, "CCSD(T) against ωB97M-V": {"on_each_member's_sign": {"agree": 3, "disagree": 0}, "on_each_pair's_order": {"agree": 3, "disagree": 0}, "mean_difference": 0.05, "mean_absolute_difference_as_percent_of_the_mean_size": 3.1, "mean_absolute_difference_in_changes_between_members_as_percent_of_their_mean_size": 10.2}}}, {"quantity": "the threshold at 0 K of dissociative ionisation, in eV", "methods_and_checks": ["A threshold is the least energy that an electron has to bring for the parts at rest, with no barrier or resonance calculated, and a negative one means that the step gives out energy. Single points in PySCF, in a triple-zeta basis with diffuse functions (quadruple zeta for CCSD(T)), on ωB97X-D3(BJ) structures, with a shared spin–orbit shift and, unless the value is vertical, zero-point energy. A member may never have been made. Each ion has the lowest form that any start reached. Other isomers weren't searched for, and may lie lower. The check that follows covers only the members that are marked as within it. On 16 measured thresholds of dissociative ionisation (of halomethanes, three hydrides and three carbonyls), ωB97M-V is off by a mean of 0.25 eV (2.1%), which passes the limit of 3% that was set beforehand, as do its trends."], "members": [{"member": "e⁻ + Al(NMe2) → Al⁺ + NMe2 + 2 e⁻", "ωB97M-V": 9.46, "PBE0-D3(BJ)": 9.68, "r²SCAN-D4": 9.69, "B2GP-PLYP-D3(BJ)": 9.66, "CCSD(T)": 9.77}, {"member": "e⁻ + AlCl(NMe2) → AlCl⁺ + NMe2 + 2 e⁻", "ωB97M-V": 10.98, "PBE0-D3(BJ)": 11.05, "r²SCAN-D4": 10.99, "B2GP-PLYP-D3(BJ)": 11.09, "CCSD(T)": 11.18}, {"member": "e⁻ + AlCl2(NMe2) → AlCl2⁺ + NMe2 + 2 e⁻", "ωB97M-V": 11.78, "PBE0-D3(BJ)": 11.71, "r²SCAN-D4": 11.64, "B2GP-PLYP-D3(BJ)": 11.83, "CCSD(T)": 11.9}], "agreement": {"margin": 0.05, "all methods": {"on_each_member's_sign": {"agree": 3, "disagree": 0}, "on_each_pair's_order": {"agree": 3, "disagree": 0}}, "PBE0-D3(BJ) against ωB97M-V": {"on_each_member's_sign": {"agree": 3, "disagree": 0}, "on_each_pair's_order": {"agree": 3, "disagree": 0}, "mean_difference": 0.0733, "mean_absolute_difference_as_percent_of_the_mean_size": 1.1, "mean_absolute_difference_in_changes_between_members_as_percent_of_their_mean_size": 12.5}, "r²SCAN-D4 against ωB97M-V": {"on_each_member's_sign": {"agree": 3, "disagree": 0}, "on_each_pair's_order": {"agree": 3, "disagree": 0}, "mean_difference": 0.0333, "mean_absolute_difference_as_percent_of_the_mean_size": 1.2, "mean_absolute_difference_in_changes_between_members_as_percent_of_their_mean_size": 15.9}, "B2GP-PLYP-D3(BJ) against ωB97M-V": {"on_each_member's_sign": {"agree": 3, "disagree": 0}, "on_each_pair's_order": {"agree": 3, "disagree": 0}, "mean_difference": 0.12, "mean_absolute_difference_as_percent_of_the_mean_size": 1.1, "mean_absolute_difference_in_changes_between_members_as_percent_of_their_mean_size": 6.5}, "CCSD(T) against ωB97M-V": {"on_each_member's_sign": {"agree": 3, "disagree": 0}, "on_each_pair's_order": {"agree": 3, "disagree": 0}, "mean_difference": 0.21, "mean_absolute_difference_as_percent_of_the_mean_size": 2.0, "mean_absolute_difference_in_changes_between_members_as_percent_of_their_mean_size": 8.2}}}, {"quantity": "the threshold at 0 K of dissociative attachment, with the electron on what remains, in eV", "methods_and_checks": ["A threshold is the least energy that an electron has to bring for the parts at rest, with no barrier or resonance calculated, and a negative one means that the step gives out energy. Single points in PySCF, in a triple-zeta basis with diffuse functions (quadruple zeta for CCSD(T)), on ωB97X-D3(BJ) structures, with a shared spin–orbit shift and, unless the value is vertical, zero-point energy. A member may never have been made. Each ion has the lowest form that any start reached. Other isomers weren't searched for, and may lie lower. Thresholds of attachment aren't checked against measurements."], "members": [{"member": "e⁻ + Al(NMe2) → Al⁻ + NMe2", "ωB97M-V": 3.48, "PBE0-D3(BJ)": 3.09, "r²SCAN-D4": 2.95, "B2GP-PLYP-D3(BJ)": 3.47, "CCSD(T)": 3.37}, {"member": "e⁻ + AlCl(NMe2) → AlCl⁻ + NMe2", "ωB97M-V": 1.68, "PBE0-D3(BJ)": 1.65, "r²SCAN-D4": 1.69, "B2GP-PLYP-D3(BJ)": 1.87, "CCSD(T)": 1.79}, {"member": "e⁻ + AlCl2(NMe2) → AlCl2⁻ + NMe2", "ωB97M-V": 1.62, "PBE0-D3(BJ)": 1.55, "r²SCAN-D4": 1.6, "B2GP-PLYP-D3(BJ)": 1.77, "CCSD(T)": 1.73}], "agreement": {"margin": 0.05, "all methods": {"on_each_member's_sign": {"agree": 3, "disagree": 0}, "on_each_pair's_order": {"agree": 3, "disagree": 0}}, "PBE0-D3(BJ) against ωB97M-V": {"on_each_member's_sign": {"agree": 3, "disagree": 0}, "on_each_pair's_order": {"agree": 3, "disagree": 0}, "mean_difference": -0.163, "mean_absolute_difference_as_percent_of_the_mean_size": 7.2, "mean_absolute_difference_in_changes_between_members_as_percent_of_their_mean_size": 19.4}, "r²SCAN-D4 against ωB97M-V": {"on_each_member's_sign": {"agree": 3, "disagree": 0}, "on_each_pair's_order": {"agree": 3, "disagree": 0}, "mean_difference": -0.18, "mean_absolute_difference_as_percent_of_the_mean_size": 8.3, "mean_absolute_difference_in_changes_between_members_as_percent_of_their_mean_size": 29.0}, "B2GP-PLYP-D3(BJ) against ωB97M-V": {"on_each_member's_sign": {"agree": 3, "disagree": 0}, "on_each_pair's_order": {"agree": 3, "disagree": 0}, "mean_difference": 0.11, "mean_absolute_difference_as_percent_of_the_mean_size": 5.2, "mean_absolute_difference_in_changes_between_members_as_percent_of_their_mean_size": 10.8}, "CCSD(T) against ωB97M-V": {"on_each_member's_sign": {"agree": 3, "disagree": 0}, "on_each_pair's_order": {"agree": 3, "disagree": 0}, "mean_difference": 0.0367, "mean_absolute_difference_as_percent_of_the_mean_size": 4.9, "mean_absolute_difference_in_changes_between_members_as_percent_of_their_mean_size": 11.8}}}]}